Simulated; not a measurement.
{"material": "Zr6CuBi2", "space_group": "P-62m (189)", "method": "Plane-wave PAW DFT in our DFT code, on a perfect, fully ordered crystal, which may really be disordered, or stable only at another pressure or temperature. The main method, r²SCAN, relaxed it at 0 K within its space group, and searched its primitive cell for a lower electronic or magnetic state. Its Fermi surface is in r²SCAN, PBEsol, LAK (the meta-GGA of Lebeda, Aschebrock and Kümmel), HSE06 and r²SCAN with spin–orbit coupling, all from that structure and any moments, with no further search. Spin–orbit coupling is left out unless it's named. The interpolated bands were cut into sheets at a row of energies, for a thermal mean at 295 K, and Chambers's formula was summed over the electrons' semiclassical orbits on them, without magnetic breakdown. Except in any section on phonons, the scattering isn't calculated. Every state is assumed to have either the same mean free path λ or the same relaxation time, whose size then cancels from the weak-field Hall coefficient.", "definitions": "The Hall tensor R is that of E = (R B) × J, and is negative for electrons. Its mean is a third of its trace. The Hall density is 1/|eR|, from that mean, and counts the carriers only for a single round pocket. ρλ is the resistivity times an equal path, and its mean is that of the mean conductivity. The Hall mobility is the size of the mean R over the mean resistivity, so in an anisotropic metal it mixes directions. It's left out where the anisotropy is extreme, or puts it above the mobility for every choice of axes. The ballistic conductance is per area of the named plane. x lies along a, y in the plane of a and b, and z at right angles to both.", "tests": "Our tests, as shares of a Hall tensor's largest component (or of 0.5e-10 m³/C, if that is more), for assumed scattering: in the main method, finer meshes and sheets moved about 4,000 metals' tensors at 0 K by a median 0.3%, about one in 100 by over 10%, and the worst by 56%. Our own sum over the triangles stands in for the orbits where the usual sheets failed, where ρλ differs over tenfold between directions, or where the tensors at 0 and 295 K lie very far apart. In PBEsol, VASP with BoltzTraP2 repeated 131 cells of up to 8 atoms within a median 2.5% for equal paths and 5% for equal times, though a tenth were over about 20% off, and the worst 73%. The finer settings moved the mean transverse magnetoresistance at 100 T nm by a median 0.3% of itself and up to 20%, where it's over 0.001%. HSE06's k-mesh is twice as coarse as the others', and neither it nor the phonons' meshes were tested.", "lab_check": "Our Hall coefficients missed their lab check, which was fixed beforehand for equal paths. In 15 nonmagnetic compounds at room temperature, two of them silicides and none an aluminide, the main method's differed from the measured ones by a median 59%, with one sign wrong, and 5 of 14 elements' signs were wrong too. For equal times the compounds' differed by 57%, with no sign wrong. With the phonons' own scattering they differed by 39%, with no sign wrong, in the 14 that gave a value. Most of the measurements are of films or were read off figures, and three doubtful ones were left out. Other studies of three of our worst misses, which we looked for only afterwards, differ from those used by up to tenfold and lie nearer to ours, so these figures may overstate our errors up to twofold.", "doubts": ["Some of these results are doubtful; see the notes after them."], "with_the_phonons'_scattering": "Its phonons weren't calculated, so its stability is unchecked too.", "Hall_coefficient_at_295_K_for_assumed_scattering_1e-10_m3_C": {"r²SCAN": {"equal_mean_free_paths": {"field along a": 0.75, "field along c": 29.9, "mean": 10.5}, "equal_relaxation_times": {"field along a": 0.951, "field along c": 29.3, "mean": 10.4}}, "PBEsol": {"equal_mean_free_paths": {"field along a": 0.638, "field along c": 23.7, "mean": 8.34}, "equal_relaxation_times": {"field along a": 0.791, "field along c": 24.9, "mean": 8.83}}, "LAK": {"equal_mean_free_paths": {"field along a": 1.2, "field along c": 34.1, "mean": 12.2}, "equal_relaxation_times": {"field along a": 1.29, "field along c": 30.1, "mean": 10.9}}, "HSE06": {"equal_mean_free_paths": {"field along a": 1.32, "field along c": 30.4, "mean": 11.0}, "equal_relaxation_times": {"field along a": 0.786, "field along c": 29.4, "mean": 10.3}}, "r²SCAN with spin–orbit coupling": {"equal_mean_free_paths": {"field along a": 0.716, "field along c": 31.1, "mean": 10.8}, "equal_relaxation_times": {"field along a": 0.945, "field along c": 30.7, "mean": 10.9}}}, "its_mean_for_equal_paths": {"sign": "All 5 methods with a value have it positive, though they share that assumption.", "range_across_methods_1e-10_m3_C": 3.86, "as_percent_of_their_mean_size": 37.0}, "from_that_mean": {"r²SCAN": {"sign": "as of holes", "Hall_density_1e22_per_cm3": 0.596, "Hall_density_per_atom": 0.134, "Hall_mobility_for_each_nm_of_path_cm2_V_s": 5.38}, "PBEsol": {"sign": "as of holes", "Hall_density_1e22_per_cm3": 0.748, "Hall_density_per_atom": 0.168, "Hall_mobility_for_each_nm_of_path_cm2_V_s": 4.4}, "LAK": {"sign": "as of holes", "Hall_density_1e22_per_cm3": 0.513, "Hall_density_per_atom": 0.115, "Hall_mobility_for_each_nm_of_path_cm2_V_s": 6.14}, "HSE06": {"sign": "as of holes", "Hall_density_1e22_per_cm3": 0.567, "Hall_density_per_atom": 0.127, "Hall_mobility_for_each_nm_of_path_cm2_V_s": 5.71}, "r²SCAN with spin–orbit coupling": {"sign": "as of holes", "Hall_density_1e22_per_cm3": 0.575, "Hall_density_per_atom": 0.129, "Hall_mobility_for_each_nm_of_path_cm2_V_s": 5.55}}, "by_band_in_r²SCAN_for_equal_paths": {"about": "The bands near the Fermi level, upwards in energy, but for those with next to no part. Two that a screw axis sticks together on a face of the zone count as one.", "bands": [{"percent_of_the_conductivity": 11.0, "part_of_the_mean_Hall_coefficient_1e-10_m3_C": 1.79}, {"percent_of_the_conductivity": 19.2, "part_of_the_mean_Hall_coefficient_1e-10_m3_C": -0.052}, {"percent_of_the_conductivity": 19.3, "part_of_the_mean_Hall_coefficient_1e-10_m3_C": -0.084}, {"percent_of_the_conductivity": 26.3, "part_of_the_mean_Hall_coefficient_1e-10_m3_C": 5.4}, {"percent_of_the_conductivity": 24.3, "part_of_the_mean_Hall_coefficient_1e-10_m3_C": 3.41}]}, "magnetoresistance": {"about": "The rise of the resistivity in a field, in % and to no finer than 0.001, for equal paths. It depends only on the field times the path. A mean is over fields and currents along x, y and z. These values have no lab check.", "transverse_mean": {"r²SCAN": {"100 T nm": 0.87, "1000 T nm": 30.0}, "PBEsol": {"100 T nm": 0.87, "1000 T nm": 30.0}, "LAK": {"100 T nm": 0.94, "1000 T nm": 33.0}, "HSE06": {"100 T nm": 0.93, "1000 T nm": 34.0}, "r²SCAN with spin–orbit coupling": {"100 T nm": 0.88, "1000 T nm": 30.0}}, "longitudinal_mean": {"r²SCAN": {"100 T nm": 0.42, "1000 T nm": 15.0}, "PBEsol": {"100 T nm": 0.44, "1000 T nm": 15.0}, "LAK": {"100 T nm": 0.45, "1000 T nm": 16.0}, "HSE06": {"100 T nm": 0.46, "1000 T nm": 17.0}, "r²SCAN with spin–orbit coupling": {"100 T nm": 0.42, "1000 T nm": 15.0}}, "in_r²SCAN_at_100_T_nm": {"field along x": {"current along x": 0.63, "current along y": 1.6, "current along z": 0.1}, "field along y": {"current along x": 1.6, "current along y": 0.63, "current along z": 0.1}, "field along z": {"current along x": 0.85, "current along y": 0.86, "current along z": 0.005}}}, "Fermi_surface": {"r²SCAN": {"rho_lambda_1e-16_ohm_m2": {"along a": 48.4, "along c": 8.85, "mean": 19.4}, "mean_speed_1e5_m_s": 3.03, "ballistic_conductance_1e15_S_m2": {"(0001)": 0.629, "(10-10)": 0.201, "(11-20)": 0.2, "(10-11)": 0.561}}, "PBEsol": {"rho_lambda_1e-16_ohm_m2": {"along a": 42.6, "along c": 8.98, "mean": 19.0}, "mean_speed_1e5_m_s": 2.72, "ballistic_conductance_1e15_S_m2": {"(0001)": 0.624, "(10-10)": 0.221, "(11-20)": 0.22, "(10-11)": 0.562}}, "LAK": {"rho_lambda_1e-16_ohm_m2": {"along a": 54.6, "along c": 8.7, "mean": 19.8}, "mean_speed_1e5_m_s": 3.2, "ballistic_conductance_1e15_S_m2": {"(0001)": 0.636, "(10-10)": 0.186, "(11-20)": 0.187, "(10-11)": 0.563}}, "HSE06": {"rho_lambda_1e-16_ohm_m2": {"along a": 49.5, "along c": 8.67, "mean": 19.3}, "mean_speed_1e5_m_s": 3.69, "ballistic_conductance_1e15_S_m2": {"(0001)": 0.643, "(10-10)": 0.202, "(11-20)": 0.204, "(10-11)": 0.571}}, "r²SCAN with spin–orbit coupling": {"rho_lambda_1e-16_ohm_m2": {"along a": 49.1, "along c": 8.86, "mean": 19.5}, "mean_speed_1e5_m_s": 2.99, "ballistic_conductance_1e15_S_m2": {"(0001)": 0.627, "(10-10)": 0.198, "(11-20)": 0.197, "(10-11)": 0.559}}}, "at_0_K": {"Hall_coefficient_1e-10_m3_C": {"r²SCAN": {"equal_mean_free_paths": {"field along a": 0.562, "field along c": 29.7, "mean": 10.3}, "equal_relaxation_times": {"field along a": 0.991, "field along c": 29.7, "mean": 10.6}}}, "largest_change_of_a_component_with_finer_meshes_and_sheets_in_r²SCAN": {"equal_mean_free_paths": {"1e-10_m3_C": 0.1, "percent_of_the_largest_component": 0.4}, "equal_relaxation_times": {"1e-10_m3_C": 0.12, "percent_of_the_largest_component": 0.4}}}, "copper_calculated_likewise": {"Hall_coefficient_at_295_K_1e-10_m3_C": {"with_the_phonons'_scattering": {"r²SCAN": -0.399, "PBEsol": -0.389, "RPBE": -0.477}, "equal_mean_free_paths": {"r²SCAN": -0.357, "PBEsol": -0.358, "LAK": -0.35, "HSE06": -0.375}, "equal_relaxation_times": {"r²SCAN": -0.452, "PBEsol": -0.453, "LAK": -0.444, "HSE06": -0.472}}, "transverse_magnetoresistance_at_100_T_nm_percent": {"r²SCAN": 0.027, "PBEsol": 0.027, "LAK": 0.027, "HSE06": 0.028}}, "structure_in_r²SCAN": {"conventional_cell": {"lengths_A": [7.8209, 7.8209, 3.8143], "angles_deg": [90.0, 90.0, 120.0]}, "primitive_vectors_A": [[7.8209, 0.0, 0.0], [-3.9105, 6.7731, 0.0], [0.0, 0.0, 3.8143]], "fractional_sites": [["Zr", 0.3961, 0.0, 0.0], ["Zr", 0.0, 0.3961, 0.0], ["Zr", 0.6039, 0.6039, 0.0], ["Zr", 0.7631, 0.0, 0.5], ["Zr", 0.0, 0.7631, 0.5], ["Zr", 0.2369, 0.2369, 0.5], ["Cu", 0.0, 0.0, 0.0], ["Bi", 0.3333, 0.6667, 0.5], ["Bi", 0.6667, 0.3333, 0.5]]}, "notes_on_the_results": {"doubts": ["In HSE06 the program warned of a possible lower state, with a gap or unpaired spins, though true metals can get that warning too. None was searched for.", "In r²SCAN its ρλ differs 5.5-fold between directions, so a polycrystal's Hall coefficient can lie far from this mean."]}, "run_times": ["r²SCAN relaxation of the crystal, with a search for lower electronic states, in our DFT code (9 atoms): 170 s on 32 vCPUs (Intel Xeon).", "r²SCAN Fermi sheets at 295 K, with their orbits in a magnetic field, in our DFT code (9 atoms): 194 s on 16 vCPUs (AMD EPYC).", "r²SCAN Fermi sheets at 0 K, with their orbits in a magnetic field, in our DFT code, 2 runs (9 atoms): 33 to 52 s each on 16 vCPUs (AMD EPYC, Intel Xeon).", "PBEsol Fermi sheets at 295 K, with their orbits in a magnetic field, in our DFT code (9 atoms): 95 s on 16 vCPUs (AMD EPYC).", "LAK Fermi sheets at 295 K, with their orbits in a magnetic field, in our DFT code (9 atoms): 80 s on 16 vCPUs (Intel Xeon).", "HSE06 Fermi sheets at 295 K, with their orbits in a magnetic field, in our DFT code (9 atoms): 119 s on 16 vCPUs (AMD EPYC).", "r²SCAN with spin–orbit coupling Fermi sheets at 295 K, with their orbits in a magnetic field, in our DFT code (9 atoms): 146 s on 16 vCPUs (Intel Xeon)."]}